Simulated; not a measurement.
{"formula": "K2FePu3O12", "space_group": "C2/m", "property": "magnetic ground state among collinear orders", "method": {"name": "r²SCAN+U (U = 2.5 eV on Fe and 1 eV on Pu)", "program": "dft", "known_error": "On oxides and halides with a U in our tests, it told rightly whether a magnet has a net moment or is an antiferromagnet in 158 of 184, missed measured ordered moments by 0.3 μB on average, and gave an order to 10 of 11 that really have none."}, "notes": ["The moments are spins alone, and a site's is that within a sphere whose radius is about 0.4 of its atom's shortest bond.", "A label such as Pu2 counts that element's sites, in the structure's order.", "The values with spin–orbit coupling rest on a further run, with no atom moved and the spins started along c. All the others leave it out. A small change in an actinide's spin doesn't show that the coupling matters little.", "The moments on plutonium are the spins alone, without the orbital moment, which opposes the spin and is usually as large or larger. The real moments on plutonium, and their order, may be quite different, or they may vanish.", "In our tests on oxides, the gap in r²SCAN with a U missed measured ones by 0.5 eV on average, and was about as often too wide as too narrow.", "With spin–orbit coupling a gap in r²SCAN+U is usually too narrow, so it needn't be nearer the real one than the gap without.", "With a U, an order of the d orbitals can distort a crystal far more than it really does."], "caution": "Some of these results are doubtful; see the notes after them.", "values": {"magnetic_order": "ferromagnetic", "kind_of_order_is_decided_in_this_method": true, "net_moment_μB_per_formula_unit": 10.0, "magnetisation_T": 0.41, "site_moments_μB": {"Fe": 3.91, "Pu2": 1.18, "Pu1": 2.61, "O1": -0.11, "O3": -0.07, "O2": -0.07}, "with_spin_orbit": {"sizes_of_spin_moments_μB": {"Fe": 3.91, "Pu": {"from": 1.1, "to": 2.49}}, "net_spin_moment_μB_per_formula_unit": 9.81}, "without_it_on_the_same_k_points": {"sizes_of_spin_moments_μB": {"Fe": 3.91, "Pu": {"from": 1.18, "to": 2.61}}, "net_spin_moment_μB_per_formula_unit": 10.0}, "list_of_orders": [{"order": "parallel spins", "energy_meV_per_magnetic_atom": 0}, {"order": "spins opposed in 1/8 of the Pu1–Pu2 pairs at 3.62 Å, 1/8 of the Fe–Pu2 pairs at 3.65 Å and none of the Fe–Pu1 pairs at 3.66 Å", "energy_meV_per_magnetic_atom": 5.8}, {"order": "spins opposed in 1/4 of the Pu1–Pu2 pairs at 3.62 Å, 1/4 of the Fe–Pu2 pairs at 3.65 Å and none of the Fe–Pu1 pairs at 3.66 Å", "energy_meV_per_magnetic_atom": 11.7}, {"order": "spins opposed in all of the Pu1–Pu2 pairs at 3.62 Å, all of the Fe–Pu2 pairs at 3.65 Å and none of the Fe–Pu1 pairs at 3.66 Å", "energy_meV_per_magnetic_atom": 41}]}, "structure": {"cell": {"a": 12.177, "b": 7.851, "c": 7.324, "beta": 126.37}, "sites": [["K", "4i", 0.3594, 0, 0.1515], ["Fe", "2a", 0, 0, 0], ["Pu", "2c", 0, 0, 0.5], ["Pu", "4f", 0.25, 0.25, 0.5], ["O", "4i", 0.0756, 0, 0.808], ["O", "4i", 0.2222, 0, 0.5987], ["O", "8j", 0.0911, 0.2941, 0.4713], ["O", "8j", 0.1402, 0.1748, 0.1812]], "relaxed_in": "r²SCAN+U (U = 2.5 eV on Fe and 1 eV on Pu)", "starting_structure": "a calculated one from the Alexandria database"}, "ground_state": {"method": "r²SCAN+U", "program": "dft", "energy_above_hull_meV_per_atom": 83}, "notes_on_the_results": {"notes": ["By their coarse meshes of k-points, the list's energies can be several meV off.", "The crystal's relaxation moved far from the starting structure.", "The crystal's relaxation began in space group R-3m with 18 atoms in the primitive cell, and didn't keep that symmetry.", "This is the lowest state found from 23 collinear starts. The list's distances and energies, per Fe or Pu atom, are from rougher runs with fewer k-points, on the structure relaxed from parallel spins. With the two compared states relaxed and with the full k-points, the best other state of short period (spins opposed in 1/4 of the Pu1–Pu2 pairs at 3.62 Å, 1/4 of Fe–Pu2 at 3.65 Å and none of Fe–Pu1 at 3.66 Å) lies 11.0 meV per Fe or Pu atom higher. An order that turns over less often, as with two layers up and two down, or unevenly, as with one spin in four, lies closer to parallel spins, at +5.5 meV per Fe or Pu atom with the full k-points, but isn't counted as the best other state. The list leaves out further states, from +13.5 up.", "The electrons with a U may settle in several states, and this is the lowest that a search found in this cell. The orbitals with a U have less symmetry than the starting structure, and the atoms were free to follow."]}}